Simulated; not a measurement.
{"formula": "FeIrZn", "space_group": "Imm2", "property": "Mössbauer parameters", "of": {"nucleus": "193Ir"}, "method": {"name": "r²SCAN", "program": "dft", "known_error": "These runs use the DFT code's usual PAW data, as the ground state did."}, "notes": ["The hyperfine field rests on the calculated magnetic order, leaves out its orbital and dipolar parts, which can be as large, and isn't given as a value. It has hardly been tested at this nucleus, and may be several times off.", "Spin–orbit coupling is left out, which can move the gradients at and beside Ir. In our tests it moved some heavy elements' by next to nothing, and Bi's in Bi₂Se₃ by over half.", "The gradients are those of the magnetic state, whose order, uneven filling of the orbitals or slight distortion can give a site a gradient or an asymmetry that the structure's symmetry forbids.", "The remaining notes are on the crystal's structure and ground state.", "r²SCAN puts the magnetic metals Cr, Fe and Co too low in energy beside many of their compounds, so one that has been made can seem unstable, most of all where that element is among its competing phases.", "r²SCAN can give a metal moments that are too large, or that the real one lacks, and can choose the wrong order."], "values": {"sites": {"Ir": {"isomer_shift_mm_per_s": 0.04, "quadrupole_splitting_mm_per_s": -2.69, "Vzz_1e21_V_per_m2": -16.3, "asymmetry": 0.65, "Vzz_axis": "along a (towards a neighbouring Ir)", "contact_hyperfine_field_T": null}}}, "structure": {"cell": {"a": 2.821, "b": 3.619, "c": 7.91}, "sites": [["Fe", "2a", 0, 0, 0], ["Ir", "2a", 0, 0, 0.3377], ["Zn", "2a", 0, 0, 0.6714]], "relaxed_in": "r²SCAN", "starting_structure": "a calculated one from the Alexandria database"}, "ground_state": {"method": "r²SCAN", "program": "dft", "energy_above_hull_meV_per_atom": 94, "magnetic_order": "ferromagnetic"}, "notes_on_the_results": {"notes": ["The parameters are for atoms at rest. Velocities are for the γ ray of 73 keV. The splitting has the sign of eQVzz, for the ground level's tabulated quadrupole moment Q of +751 mb (Stone, IAEA, INDC(NDS)-0833, 2021).", "At Ir the calculation gives a contact hyperfine field of −75.2 T, counted as positive along the crystal's net spin moment.", "By Löwdin's projections in the DFT code, Ir's d orbitals hold 8.34 electrons, and dxy + dx²−y² − (dxz + dyz)/2 − dz² is +0.05, with z along the axis of Vzz. These counts move charge from anions to cations, so they compare only between sites with like neighbours, and to about 0.03 electron. A positive imbalance makes Vzz more positive, but uneven p orbitals, which aren't counted, often outweigh it.", "The isomer shift is against Ir metal, from the density at the nucleus by a straight line that is fitted to the measured shifts of 7 sites. So few sites make the known error itself unsure, and five of them are complex ions, which we calculated in salts of our own choice."]}, "run_times": {"this_property": ["r²SCAN single point with electric field gradients (3 atoms, 24,696 k-points, spin-polarised): 2.5 min on 16 vCPUs (Intel Xeon).", "r²SCAN single point with electric field gradients on a coarser k-mesh as a check (3 atoms, 10,240 k-points, spin-polarised): 6.9 min on 4 vCPUs (Intel Xeon).", "r²SCAN single point (3 atoms, 6,400 k-points, spin-polarised): 77 s on 16 vCPUs (Intel Xeon).", "Together these used 88 vCPU-minutes."]}}